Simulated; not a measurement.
{"formula": "TaFeCoSn", "space_group": "F-43m", "property": "Mössbauer parameters", "of": {"nucleus": "119Sn"}, "method": {"name": "r²SCAN", "program": "dft", "known_error": "In our tests its isomer shifts missed 27 measured ones by 0.12 mm/s on average, and its splittings were typically a quarter off, and too large for tin(II)."}, "notes": ["The parameters are for atoms at rest. Velocities are for the γ ray of 23.87 keV.", "The hyperfine field rests on the calculated magnetic order, leaves out its orbital and dipolar parts, and isn't given as a value. At Sb in Pd₂MnSb it was 15% too large (Phys. Rev. C 13, OSTI 7362589).", "The isomer shift is against CaSnO₃ or SnO₂, from the density at the nucleus by a straight line that is fitted to the measured shifts of 27 sites. How well it ranks similar crystals hasn't been tested.", "The values leave out spin–orbit coupling.", "The remaining notes are on the crystal's structure and ground state.", "r²SCAN puts the magnetic metals Cr, Fe and Co too low in energy beside many of their compounds, so one that has been made can seem unstable, most of all where that element is among its competing phases. r²SCAN puts grey tin, the reference for Sn, about 0.1 eV per atom too far below white tin, the metal (against the real difference in Mehl et al., arXiv:2010.07168). So a metal's formation energy can be about 0.1 eV too high for each Sn atom, as our fit to measured intermetallics also finds, with a wide scatter. That changes its energy above the hull only where elemental Sn is a competing phase.", "r²SCAN can give a metal moments that are too large, or that the real one lacks, and can choose the wrong order."], "structure": {"cell": {"a": 6.125}, "sites": [["Ta", "4a", 0, 0, 0], ["Fe", "4c", 0.25, 0.25, 0.25], ["Co", "4d", 0.75, 0.75, 0.75], ["Sn", "4b", 0.5, 0.5, 0.5]], "relaxed_in": "r²SCAN", "starting_structure": "a calculated one from the Open Quantum Materials Database"}, "values": {"sites": {"Sn": {"isomer_shift_mm_per_s": 1.08, "quadrupole_splitting_mm_per_s": 0, "contact_hyperfine_field_T": null}}}, "ground_state": {"method": "r²SCAN", "program": "dft", "energy_above_hull_meV_per_atom": 114, "magnetic_order": "ferromagnetic"}, "notes_on_the_results": {"notes": ["At Sn the calculation gives a contact hyperfine field of +19.8 T, counted as positive along the crystal's net spin moment.", "By Löwdin's projections, Sn's valence shell holds 1.26 s and 3.22 p electrons. These counts move charge from anions to cations, so they compare only between sites with like neighbours, and to about 0.03 electron. In a few test crystals an s electron was worth about +3.6 mm/s of shift, and a p electron −0.4."]}, "run_times": {"this_property": ["r²SCAN single point with electric field gradients (4 atoms, 26×26×26 k-mesh, spin-polarised): 34 s on 16 vCPUs (AMD EPYC).", "r²SCAN single point with electric field gradients (4 atoms, 19×19×19 k-mesh, spin-polarised): 2.6 min on 4 vCPUs (Intel Xeon).", "r²SCAN single point (4 atoms, 16×16×16 k-mesh, spin-polarised): 2.6 min on 4 vCPUs (Intel Xeon).", "Together these used 30 vCPU-minutes."]}}